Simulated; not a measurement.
{"formula": "Pt2NiAl", "space_group": "Fm-3m", "property": "plasma frequency and Fermi velocity", "method": {"name": "r²SCAN", "program": "The DFT code and BoltzTraP2 26.3.1", "known_error": "In our tests on 28 metals, its plasma frequencies missed the measured ones by 13% in the median and were mostly too high, most of all in the magnets Fe and FeSn, at 1.7 and 2.6 times the measured."}, "notes": ["BoltzTraP2 interpolated the bands from 145 irreducible k-points. The sums over the Fermi surface are at 300 K, without spin–orbit coupling. The plasma frequency is Drude's, unscreened. All electrons are taken to have one mean free path λ, which isn't calculated. Correlations that make electrons heavier are left out.", "These are the figures of the magnetic order that is given, and can change much with that order.", "The remaining notes are on the crystal's structure and ground state.", "r²SCAN can give a metal moments that are too large, or that the real one lacks, and can choose the wrong order."], "structure": {"cell": {"a": 6.012}, "sites": [["Pt", "8c", 0.25, 0.25, 0.25], ["Ni", "4a", 0, 0, 0], ["Al", "4b", 0.5, 0.5, 0.5]], "relaxed_in": "r²SCAN", "starting_structure": "a calculated one from the Alexandria database"}, "values": {"plasma_frequency_eV": 4.57, "rms_fermi_velocity_1e5_m_per_s": 3.67, "resistivity_times_mean_free_path_1e-16_ohm_m2": 11.8, "spin_polarisation_of_current_percent": 47}, "ground_state": {"method": "r²SCAN", "program": "dft", "energy_above_hull_meV_per_atom": 84, "magnetic_order": "ferromagnetic"}, "notes_on_the_results": {"notes": ["The mean plasma frequency is 3.91 eV for the majority spin and 2.36 eV for the minority spin, which add in squares. In these sums the two spins have 0.22 and 0.59 states per eV and atom, with root-mean-square velocities of 6.04 and 2.22 × 10⁵ m/s. With one relaxation time, the current's spin polarisation is 47%, in favour of the majority spin.", "The remaining notes are on the crystal's structure and ground state.", "The crystal lies 84 meV per atom above another structure of this formula, one from Alexandria in space group P4/mmm."]}, "run_times": {"this_property": ["r²SCAN single point with band energies, 3 runs (4 atoms, 16×16×16 k-mesh, spin-polarised): from 22 s (bands at 56 k-points) to 37 s (bands at 320 k-points) on 4 vCPUs (Intel Xeon), summing to 82 s.", "BoltzTraP2, band interpolation and Boltzmann transport, 2 runs (4 atoms, 8 bands): 20 s (56 irreducible k-points) and 20 s (145 irreducible k-points) on 4 vCPUs (AMD EPYC).", "Together these used 8.1 vCPU-minutes."]}}